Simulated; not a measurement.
{"formula": "Cs2NbSeBr5", "space_group": "I4mm", "property": "refractive index and optical absorption", "method": {"name": "r²SCAN+rVV10 by independent particles, moved to HSE06's gap, without excitons, local fields, phonons or spin–orbit coupling", "program": "dft", "known_error": "In our tests on 54 crystals with direct gaps over 1.2 eV, it missed the refractive index measured below the gap by 3% on average, while Abbe numbers were about a quarter too high, and absorption near the edge was often only half the measured."}, "notes": ["The onsets share the error of HSE06's gap. We have no test on such crystals, and in our tests on other compounds of early transition metals HSE06 was usually wider than the measured gap, mostly an edge of absorption, by 0.4 to 1.0 eV.", "The remaining notes are on the crystal's structure and ground state.", "The gap of a halide in r²SCAN+rVV10 is typically 25 to 35% too narrow, by our tests."], "caution": "Some of these results are doubtful; see the notes after them.", "structure": {"cell": {"a": 7.501, "c": 10.771}, "sites": [["Cs", "4b", 0, 0.5, 0], ["Nb", "2a", 0, 0, 0.2256], ["Se", "2a", 0, 0, 0.01], ["Br", "2a", 0, 0, 0.4842], ["Br", "8c", 0.2419, 0.2419, 0.2512]], "relaxed_in": "r²SCAN+rVV10", "starting_structure": "a calculated one from the Alexandria database"}, "values": {"refractive_index_at_long_wavelengths": 2.12, "electronic_permittivity": 4.5, "refractive_index_at_589_nm": 2.3, "refractive_index_at_589_nm_by_polarisation": {"across c": 2.21, "along c": 2.48}, "birefringence_at_long_wavelengths": 0.187, "birefringence_at_589_nm": 0.274, "abbe_number": null, "onset_of_direct_absorption_at_1_per_μm_eV": 2.73, "onset_above_band_gap_eV": 0.55, "onset_of_direct_absorption_at_10_per_μm_eV": 3.08, "direct_absorption_at_589_nm_per_μm": 0, "efficiency_of_an_ideal_solar_cell_0.5_μm_thick_by_direct_absorption_percent": 7.9}, "ground_state": {"method": "r²SCAN+rVV10", "program": "dft", "energy_above_hull_meV_per_atom": 0, "magnetic_order": "none"}, "notes_on_the_results": {"notes": ["Every transition is moved up by 0.73 eV, which makes the least direct gap 2.25 eV, as in HSE06. The band gap in HSE06 is 2.19 eV, and without phonons nothing is absorbed between the two.", "The transition across r²SCAN+rVV10's least direct gap, at Γ, is weak: its Kane energy 2|p|²/m is 0.01 eV, as a mean over polarisations (0.02 across c and 0.00 along c). That is summed over the 2 transitions within about 0.03 eV of the lowest. The first transition at that point whose mean Kane energy is 1 eV or more lies 1.11 eV higher.", "Direct absorption that is under 1 per μm, but can still matter in a thick piece, begins at the least direct gap of 2.25 eV.", "The polarisations' onsets lie close together: their spread, from where one reaches 1 per μm to where all do, is 0.08 eV.", "Up to 9 eV, the mean ε₂, smoothed by 0.1 eV, has peaks of 8.3 at 3.5 eV, 4.4 at 5.6 eV and 3.8 at 8.4 eV.", "The mean index rises by 0.2219 from 656 to 486 nm, for an Abbe number of 5.9, which doesn't count, since the crystal absorbs at or near those wavelengths.", "Sunlight (AM1.5G) offers 10.8 mA/cm² above the band gap of 2.19 eV, of which a film 500 nm thick on a mirror, with no reflection at its front, absorbs 4.6 by direct transitions. With only the radiative loss of a perfect absorber with that gap, a film's efficiency would be 7.9%.", "Spin–orbit coupling, which is left out, narrows the band gap by 0.08 eV, and may move the onsets by as much."]}, "run_times": {"this_property": ["HSE06 single point with band energies (9 atoms, 75 k-points, bands at 5 k-points): 20 s on 16 vCPUs (AMD EPYC).", "r²SCAN+rVV10 single point with independent-particle optics (9 atoms, 75 k-points, 99 bands, k·p interpolation between the k-points): 38 s on 4 vCPUs (AMD EPYC).", "r²SCAN+rVV10 single point with independent-particle optics (9 atoms, 75 k-points, 1 k-point for the optics, 24 empty bands): 26 s on 4 vCPUs (AMD EPYC).", "Together these used 9.6 vCPU-minutes."]}}